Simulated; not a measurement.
{"formula": "ScHf5N6", "space_group": "C2/m", "property": "electric field gradients and quadrupole couplings", "method": {"name": "r²SCAN", "program": "dft", "known_error": "In our tests on 74 crystals, 83 quadrupole couplings of various elements lay typically 10% from the measured ones, and within 25% four times in five, though small ones can be far off."}, "notes": ["The gradients are for atoms at rest. Vzz is the tensor's principal value of largest size. A coupling is the size of eQVzz/h, for the isotope's tabulated quadrupole moment Q (Stone, IAEA, INDC(NDS)-0833, 2021). A site's number counts its element's sites in the structure's order.", "Spin–orbit coupling is left out, which can move the gradients at and beside Hf. In our tests it moved some heavy elements' by next to nothing, and Bi's in Bi₂Se₃ by over half."], "caution": "Some of these results are doubtful; see the notes after them.", "structure": {"cell": {"a": 5.533, "b": 9.583, "c": 5.533, "beta": 109.45}, "sites": [["Sc", "2a", 0, 0, 0], ["Hf", "2d", 0, 0.5, 0.5], ["Hf", "4g", 0, 0.3336, 0], ["Hf", "4h", 0, 0.1644, 0.5], ["N", "4i", 0.2502, 0, 0.7518], ["N", "8j", 0.2496, 0.3332, 0.7487]], "relaxed_in": "r²SCAN", "starting_structure": "a calculated one from the Alexandria database"}, "values": {"sites": {"Sc": {"Vzz_1e21_V_per_m2": -0.28, "asymmetry": 0.26, "Vzz_axis": "towards a neighbouring N", "isotope": "45Sc", "quadrupole_coupling_size_MHz": 1.51, "highest_NQR_line_MHz": 0.321}, "Hf1": {"Vzz_1e21_V_per_m2": -0.93, "asymmetry": 0.9, "isotope": "177Hf", "quadrupole_coupling_size_MHz": 75.8, "highest_NQR_line_MHz": 14.8}, "Hf2": {"Vzz_1e21_V_per_m2": 0.67, "asymmetry": 0.39, "isotope": "177Hf", "quadrupole_coupling_size_MHz": 54.6, "highest_NQR_line_MHz": 11.5}, "Hf3": {"Vzz_1e21_V_per_m2": 0.57, "asymmetry": 0.32, "isotope": "177Hf", "quadrupole_coupling_size_MHz": 46.4, "highest_NQR_line_MHz": 9.84}, "N1": {"Vzz_1e21_V_per_m2": 0.09, "asymmetry": 0.2, "isotope": "14N", "quadrupole_coupling_size_MHz": 0.045, "highest_NQR_line_MHz": 0.036}, "N2": {"Vzz_1e21_V_per_m2": -0.14, "asymmetry": 0.36, "isotope": "14N", "quadrupole_coupling_size_MHz": 0.067, "highest_NQR_line_MHz": 0.056}}}, "ground_state": {"method": "r²SCAN", "program": "dft", "energy_above_hull_meV_per_atom": 14, "magnetic_order": "none"}, "notes_on_the_results": {"notes": ["At Hf1, Hf2, Hf3, N1 and N2, a coarser mesh of k-points may change the gradient by up to a quarter, or by 0.04 × 10²¹ V/m² where it is small.", "Where the asymmetry is near 1, Vzz's sign and axis say little."]}, "run_times": {"this_property": ["r²SCAN single point with electric field gradients, 2 runs (12 atoms): 14 s (9×9×9 k-mesh) and 28 s (1,584 k-points) on 16 vCPUs (AMD EPYC)."]}}